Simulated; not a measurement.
{"fragment": "CCHCHCHC", "formula": "C5H3", "face": "Mo(110)", "about": "Part of a network of reactions for the thermal atomic layer deposition of Mo on itself. The slab was cut from the crystal at rev-vdW-DF2's lattice (a = 3.149 Å), and is 6.7 Å thick, with its lowest 50% of atoms held. In rev-vdW-DF2's tests of this slab with Cl, CO and an adatom, a finer k-mesh than the energies' moved an energy of adsorption by up to 0.03 eV (1.5%), a wider cell (where the site was the same) by 0.02 eV (0.8%), and more held layers by 0.02 eV (0.9%), where the percentages are of those energies' mean size. ", "method": "Plane-wave PAW DFT. rev-vdW-DF2 made the structures and vibrations, from starts that learned potentials proposed, and r²SCAN+rVV10, optB88-vdW and RPBE are single points on those structures. optB88-vdW is close kin to rev-vdW-DF2, so their agreement shows little, and RPBE has no dispersion, so it binds large fragments too weakly. A star marks what is adsorbed. Each fragment is alone in its cell on a clean face, where a film that grows is crowded and rough. Energies are electronic, with no zero-point energy unless they say so. The slab is Mo64, with its lowest 32 atoms held, in a cell of 1.12 nm² by 25 Å, with a dipole correction. Its k-mesh is 2×2 shifted for structures and 3×3 for energies, which are extrapolated from a Gaussian smearing of 0.2 eV. Each energy had a search for lower electronic states. rev-vdW-DF2's also tested for a magnet, and the other methods have spin only where it found one. Free molecules and solids were relaxed in rev-vdW-DF2 too, in cells and meshes of their own, and each method has one cutoff for them and the slab. Atoms count as bonded within 1.22 times the sum of their covalent radii plus 0.1 Å, and hollows of different stacking aren't told apart. Wavenumbers are with the slab held still, so by the reduced mass the stretch of a bond to one of its atoms is too low, by up to about half where that atom is much the lighter.", "search": "The learned potential PET-MAD relaxed 112 starts, which were made by docking it at random sites. It then tried 96 changes to the lowest. Another learned potential relaxed 144 more starts. DFT relaxed 5 of the proposed structures.", "known_errors": ["Against 9 binding energies of H, O and small molecules on Ru, Rh and Ir, derived from measurements, the mean absolute error was 0.33 eV (29% of the mean size) in rev-vdW-DF2, 0.49 (43%) in r²SCAN+rVV10, 0.33 (29%) in optB88-vdW and 0.29 (25%) in RPBE. In rev-vdW-DF2, all of them were too strong. RPBE's error is mostly that of NH₃ and two alkanes, which it binds too weakly or not at all. In rev-vdW-DF2, 7 differences between them of over 0.2 eV (0.61 on average) were 25% off, and 100% had the right sign. So rev-vdW-DF2 missed our pass mark (0.2 eV and 25%, with differences under 50% off and 85% right in sign). Trends between faces are barely tested. No measured case had a halogen, a precursor or a large ligand, or was on Mo or a compound.", "A random 75 early fragments were searched again, about three times as hard and from another seed. In rev-vdW-DF2 that found a state over 0.1 eV lower (3% of a mean formation energy) in 6 of them, by at most 0.8 eV. The larger ones among them had had about 50 to 65 starts on PET-MAD, where later ones have 112."], "first_starts_that_became_something_else_on_PET-MAD": {"cyclo[CCCHCHCH]*": 3, "cyclo[CCH(CHC)CH]*": 1, "CHCCHCHC*": 1}, "formation_energy_eV": {"reaction": "5 CH4(g) → CCHCHCHC* + 8.5 H2(g)", "rev-vdW-DF2": 3.64, "r²SCAN+rVV10": 4.17, "optB88-vdW": 3.69, "RPBE": 5.27, "range": "1.63 eV, 39% of their mean size (0.53 eV without RPBE)", "signs": "agree"}, "in_rev-vdW-DF2": {"bonded": "C to 3 Mo (×2); C to 1 Mo (×2)", "bonds_to_the_slab_Å": {"C1–Mo(s)": [2.07, 2.09, 2.19], "C2–Mo(s)": [2.32], "C6–Mo(s)": [2.32], "C8–Mo(s)": [2.03, 2.18, 2.25]}, "own_bonds_Å": {"C1–C2": 1.42, "C2–H3": 1.1, "C2–C4": 1.44, "C4–H5": 1.1, "C4–C6": 1.42, "C6–H7": 1.1, "C6–C8": 1.43}, "bader_charge_e": -1.88, "bader_charges_e": {"C1": -0.81, "C2": -0.13, "H3": 0.04, "C4": -0.09, "H5": 0.04, "C6": -0.12, "H7": 0.04, "C8": -0.84}, "work_function_eV": {"clean": 4.84, "with_it": 4.55}, "d_band_centre_of_the_bonded_atoms_when_clean_eV": -0.21, "largest_move_of_a_slab_atom_Å": 0.15, "wavenumbers_cm-1": "163 173 215 299 347 391 443 476 516 549 753 786 808 904 946 1109 1187 1200 1329 1376 1400 2993 3009 3049", "poses_and_their_eV_above_it_on_the_structures_mesh": [["C to 3 Mo (×2); C to 1 Mo (×2)", 0.0], ["C to 3 Mo (×2); C to 1 Mo (×2); C to 2 Mo; H to 1 Mo", 0.27], ["C to 3 Mo (×2); C to 1 Mo (×2)", 0.33], ["C to 3 Mo (×2); C to 1 Mo (×2); C to 2 Mo", 0.46]], "structure_Å": "C1 0.00 0.00 1.39; C2 0.11 -1.10 2.29; H3 -0.74 -1.41 2.91; C4 1.36 -1.76 2.55; H5 1.30 -2.65 3.17; C6 2.67 -1.28 2.29; H7 3.47 -1.78 2.85; C8 2.99 -0.23 1.37; Mo(s) 1.45 0.80 0.10; Mo(s) -0.28 -1.75 0.10; Mo(s) -1.33 0.89 0.08; Mo(s) 2.42 -1.88 0.07; Mo(s) 4.19 0.79 0.09"}, "run_times": ["a search for a fragment's poses with the learned potential PET-MAD (72 atoms): 267 s on 16 vCPUs (AMD EPYC).", "relaxations with a learned potential, and not DFT (72 atoms): 21 s on one shared H100.", "rev-vdW-DF2 relaxation of a slab, 6 runs (64 to 72 atoms): 29 to 100 s each on 16 vCPUs (AMD EPYC).", "rev-vdW-DF2 single point on a slab, with a search for lower electronic states, 3 runs (64 to 72 atoms): 20 to 350 s each on 16 vCPUs (AMD EPYC).", "r²SCAN+rVV10 single point on a slab, with a search for lower electronic states, 2 runs (64 to 72 atoms): 166 to 176 s each on 16 vCPUs (AMD EPYC).", "optB88-vdW single point on a slab, with a search for lower electronic states, 2 runs (64 to 72 atoms): 41 to 59 s each on 16 vCPUs (AMD EPYC).", "RPBE single point on a slab, with a search for lower electronic states, 2 runs (64 to 72 atoms): 45 to 61 s each on 16 vCPUs (AMD EPYC).", "rev-vdW-DF2 force constants of an adsorbate by finite differences in the DFT code, 2 runs (72 atoms): 431 to 526 s each on 16 vCPUs (AMD EPYC)."]}